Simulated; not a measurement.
{"material": "amorphous Zn₀.₆Zr₀.₄O₁.₄ on 4H-SiC", "family": "amorphous insulators on GaN and silicon carbide", "design": {"channel": "4H-SiC", "host": "Zn", "guest": "Zr", "share": 0.4, "nitrogen": 0}, "what": "one periodic stack of amorphous Zn₀.₆Zr₀.₄O₁.₄ and 4H-SiC(0001), with two interfaces", "formula": "Zn27Zr18C120H24O75Si120", "method": "Quenched from the melt with the learned potential PET-MAD, and partly relaxed in r²SCAN with the channel's inner planes held. The barriers use this stack's line-up, HSE06 edges for the channel, and dielectric-dependent PBE0 edges for the vibrating glass. The channel is two mirrored halves, whose backs are capped with hydrogen and face each other across a gap.", "check_against_measurements": {"summary": "Barriers for holes were compared with 18 photoemission values from three groups, mostly of simple oxides on GaN. A change of insulator within one group's values was 0.63 eV off, against 1.03 eV for predicting no change, but among the metal oxides alone it was hardly better than predicting no change. Barriers for electrons failed the same check (1.6 eV off, no better than no change), and oxynitrides, the interface's own dipole and the other properties are unchecked.", "properties": {"barrier for holes": {"bar": "missed, with an error in a change of 0.63 eV, where 0.5 was allowed and predicting no change gives 1.03", "least_change_taken_as_resolved": "0.65 eV"}}, "failed": {"barrier for electrons": "an error in a change of 1.63 eV, against a bar of 0.50 and 1.60 for predicting no change"}}, "known_limit": "Against 12 measured cases on GaN and SiC, ten of this method's conduction edges were within about 0.8 eV, as often high as low. MgO's was about 3 eV too low, and that of an oxide of Al and Ti 1.5 eV too high. So a change in the barrier for electrons between insulators was no better than predicting none.", "caveats": ["By our own rule, a cell is partly crystallised if its cations' strongest Bragg peak is over half a perfect crystal's. Glassy ones have 0.15 to 0.4 of it, and some lie between.", "The hybrid's gaps of these glasses can miss those of real films by about 2 eV either way. Silica's is 9.9 eV against a measured 8.9 (Afanas'ev and Stesmans, 2000), and MgO's barriers on GaN are 2.3 eV for holes and 0.1 for electrons, against a measured 1.2 and 2.8 (Supardan and colleagues, 2019)."], "quench_ps": 14.1, "partly_crystallised": false, "strongest_bragg_peak_of_the_cations": 0.3, "barriers_ev": {"electrons": 0.025, "holes": 1.422}, "r2scan_gap_at_one_k_point_ev": 2.808, "largest_force_left_ev_angstrom": 0.221, "structure_from_learned_potential": {"lattice_angstrom": [[9.228, 5.328, 0.0], [-9.228, 5.328, 0.0], [0.0, 0.0, 46.214]], "sites_fractional": [["Si", 0.0014, 0.5089, 0.5922], ["Si", 0.1684, 0.8388, 0.5928], ["Si", 0.0014, 0.0041, 0.5936], ["Si", 0.1664, 0.3365, 0.5923], ["Si", 0.3341, 0.6692, 0.5927], ["Si", 0.3354, 0.1708, 0.593], ["Si", 0.4972, 0.5022, 0.5939], ["Si", 0.6674, 0.8401, 0.5942], ["Si", 0.5001, 0.0025, 0.5932], ["Si", 0.6682, 0.3388, 0.593], ["Si", 0.8335, 0.6719, 0.5944], ["Si", 0.833, 0.1729, 0.5931], ["C", 0.169, 0.6727, 0.5793], ["C", 0.3347, 0.0036, 0.5795], ["C", 0.1674, 0.1688, 0.5795], ["C", 0.3333, 0.503, 0.5791], ["C", 0.5011, 0.8367, 0.5797], ["C", 0.501, 0.3375, 0.5798], ["C", 0.6661, 0.6711, 0.581], ["C", 0.8348, 0.0053, 0.5802], ["C", 0.666, 0.1701, 0.5797], ["C", 0.8331, 0.5057, 0.5794], ["C", 0.0003, 0.8368, 0.58], ["C", 0.9993, 0.3384, 0.5796], ["Si", 0.1671, 0.6677, 0.5384], ["Si", 0.3336, 0.0005, 0.5385], ["Si", 0.1667, 0.1667, 0.5386], ["Si", 0.3336, 0.5005, 0.5385], ["Si", 0.5004, 0.8338, 0.5387], ["Si", 0.5001, 0.3341, 0.5387], ["Si", 0.6665, 0.6674, 0.5393], ["Si", 0.8336, 0.0008, 0.5389], ["Si", 0.6664, 0.1671, 0.5386], ["Si", 0.833, 0.5012, 0.5386], ["Si", 0.9999, 0.8337, 0.5388], ["Si", 0.9996, 0.334, 0.5385], ["C", 0.1667, 0.5, 0.525], ["C", 0.3333, 0.8333, 0.525], ["C", 0.1667, 1.0, 0.525], ["C", 0.3333, 0.3333, 0.525], ["C", 0.5, 0.6667, 0.525], ["C", 0.5, 0.1667, 0.525], ["C", 0.6667, 0.5, 0.525], ["C", 0.8333, 0.8333, 0.525], ["C", 0.6667, 1.0, 0.525], ["C", 0.8333, 0.3333, 0.525], ["C", 0.0, 0.6667, 0.525], ["C", 0.0, 0.1667, 0.525], ["Si", 0.1667, 0.5, 0.484], ["Si", 0.3333, 0.8333, 0.484], ["Si", 0.1667, 1.0, 0.484], ["Si", 0.3333, 0.3333, 0.484], ["Si", 0.5, 0.6667, 0.484], ["Si", 0.5, 0.1667, 0.484], ["Si", 0.6667, 0.5, 0.484], ["Si", 0.8333, 0.8333, 0.484], ["Si", 0.6667, 1.0, 0.484], ["Si", 0.8333, 0.3333, 0.484], ["Si", 0.0, 0.6667, 0.484], ["Si", 0.0, 0.1667, 0.484], ["C", 0.1667, 0.6667, 0.4704], ["C", 0.3333, 0.0, 0.4704], ["C", 0.1667, 0.1667, 0.4704], ["C", 0.3333, 0.5, 0.4704], ["C", 0.5, 0.8333, 0.4704], ["C", 0.5, 0.3333, 0.4704], ["C", 0.6667, 0.6667, 0.4704], ["C", 0.8333, 0.0, 0.4704], ["C", 0.6667, 0.1667, 0.4704], ["C", 0.8333, 0.5, 0.4704], ["C", 0.0, 0.8333, 0.4704], ["C", 0.0, 0.3333, 0.4704], ["Si", 0.1667, 0.6667, 0.4295], ["Si", 0.3333, 0.0, 0.4295], ["Si", 0.1667, 0.1667, 0.4295], ["Si", 0.3333, 0.5, 0.4295], ["Si", 0.5, 0.8333, 0.4295], ["Si", 0.5, 0.3333, 0.4295], ["Si", 0.6667, 0.6667, 0.4295], ["Si", 0.8333, 0.0, 0.4295], ["Si", 0.6667, 0.1667, 0.4295], ["Si", 0.8333, 0.5, 0.4295], ["Si", 0.0, 0.8333, 0.4295], ["Si", 0.0, 0.3333, 0.4295], ["C", 1.0, 0.5, 0.416], ["C", 0.1667, 0.8333, 0.416], ["C", 0.0, 0.0, 0.416], ["C", 0.1667, 0.3333, 0.416], ["C", 0.3333, 0.6667, 0.416], ["C", 0.3333, 0.1667, 0.416], ["C", 0.5, 0.5, 0.416], ["C", 0.6667, 0.8333, 0.416], ["C", 0.5, 1.0, 0.416], ["C", 0.6667, 0.3333, 0.416], ["C", 0.8333, 0.6667, 0.416], ["C", 0.8333, 0.1667, 0.416], ["Si", 1.0, 0.5, 0.3751], ["Si", 0.1667, 0.8333, 0.3751], ["Si", 0.0, 0.0, 0.3751], ["Si", 0.1667, 0.3333, 0.3751], ["Si", 0.3333, 0.6667, 0.3751], ["Si", 0.3333, 0.1667, 0.3751], ["Si", 0.5, 0.5, 0.3751], ["Si", 0.6667, 0.8333, 0.3751], ["Si", 0.5, 1.0, 0.3751], ["Si", 0.6667, 0.3333, 0.3751], ["Si", 0.8333, 0.6667, 0.3751], ["Si", 0.8333, 0.1667, 0.3751], ["C", 0.1667, 0.6667, 0.3614], ["C", 0.3333, 0.0, 0.3614], ["C", 0.1667, 0.1667, 0.3614], ["C", 0.3333, 0.5, 0.3614], ["C", 0.5, 0.8333, 0.3614], ["C", 0.5, 0.3333, 0.3614], ["C", 0.6667, 0.6667, 0.3614], ["C", 0.8333, 0.0, 0.3614], ["C", 0.6667, 0.1667, 0.3614], ["C", 0.8333, 0.5, 0.3614], ["C", 0.0, 0.8333, 0.3614], ["C", 0.0, 0.3333, 0.3614], ["H", 0.1667, 0.6667, 0.3383], ["H", 0.3333, 0.0, 0.3383], ["H", 0.1667, 0.1667, 0.3383], ["H", 0.3333, 0.5, 0.3383], ["H", 0.5, 0.8333, 0.3383], ["H", 0.5, 0.3333, 0.3383], ["H", 0.6667, 0.6667, 0.3383], ["H", 0.8333, 0.0, 0.3383], ["H", 0.6667, 0.1667, 0.3383], ["H", 0.8333, 0.5, 0.3383], ["H", 0.0, 0.8333, 0.3383], ["H", 0.0, 0.3333, 0.3383], ["Si", 0.9967, 0.5, 0.9991], ["Si", 0.1625, 0.8339, 0.0002], ["Si", 1.0, 0.0023, 0.0001], ["Si", 0.1625, 0.3342, 0.9999], ["Si", 0.3289, 0.6654, 0.9997], ["Si", 0.332, 0.1686, 0.0009], ["Si", 0.4965, 0.502, 0.9993], ["Si", 0.665, 0.8332, 0.0], ["Si", 0.4991, 0.0012, 0.9999], ["Si", 0.6659, 0.3356, 0.0003], ["Si", 0.83, 0.6682, 0.9995], ["Si", 0.8338, 0.1685, 0.9991], ["C", 0.1633, 0.6668, 0.0132], ["C", 0.3315, 0.0001, 0.0133], ["C", 0.1653, 0.1689, 0.0136], ["C", 0.3302, 0.4999, 0.0133], ["C", 0.4974, 0.833, 0.013], ["C", 0.4993, 0.3361, 0.0134], ["C", 0.6642, 0.6668, 0.0134], ["C", 0.832, 0.0013, 0.0131], ["C", 0.6667, 0.1681, 0.0132], ["C", 0.8324, 0.5025, 0.0131], ["C", 0.9968, 0.834, 0.0136], ["C", 0.9972, 0.3346, 0.0133], ["Si", 0.166, 0.6665, 0.0543], ["Si", 0.3331, 0.9998, 0.0544], ["Si", 0.1664, 0.1672, 0.0545], ["Si", 0.3328, 0.4999, 0.0543], ["Si", 0.4995, 0.8332, 0.0542], ["Si", 0.5001, 0.3342, 0.0544], ["Si", 0.6663, 0.6666, 0.0544], ["Si", 0.8331, 0.0003, 0.0542], ["Si", 0.667, 0.1669, 0.0543], ["Si", 0.8334, 0.5006, 0.0543], ["Si", 0.9993, 0.8333, 0.0545], ["Si", 0.9993, 0.3336, 0.0543], ["C", 0.1667, 0.5, 0.068], ["C", 0.3333, 0.8333, 0.068], ["C", 0.1667, 1.0, 0.068], ["C", 0.3333, 0.3333, 0.068], ["C", 0.5, 0.6667, 0.068], ["C", 0.5, 0.1667, 0.068], ["C", 0.6667, 0.5, 0.068], ["C", 0.8333, 0.8333, 0.068], ["C", 0.6667, 1.0, 0.068], ["C", 0.8333, 0.3333, 0.068], ["C", 0.0, 0.6667, 0.068], ["C", 0.0, 0.1667, 0.068], ["Si", 0.1667, 0.5, 0.109], ["Si", 0.3333, 0.8333, 0.109], ["Si", 0.1667, 1.0, 0.109], ["Si", 0.3333, 0.3333, 0.109], ["Si", 0.5, 0.6667, 0.109], ["Si", 0.5, 0.1667, 0.109], ["Si", 0.6667, 0.5, 0.109], ["Si", 0.8333, 0.8333, 0.109], ["Si", 0.6667, 1.0, 0.109], ["Si", 0.8333, 0.3333, 0.109], ["Si", 0.0, 0.6667, 0.109], ["Si", 0.0, 0.1667, 0.109], ["C", 0.1667, 0.6667, 0.1226], ["C", 0.3333, 0.0, 0.1226], ["C", 0.1667, 0.1667, 0.1226], ["C", 0.3333, 0.5, 0.1226], ["C", 0.5, 0.8333, 0.1226], ["C", 0.5, 0.3333, 0.1226], ["C", 0.6667, 0.6667, 0.1226], ["C", 0.8333, 0.0, 0.1226], ["C", 0.6667, 0.1667, 0.1226], ["C", 0.8333, 0.5, 0.1226], ["C", 0.0, 0.8333, 0.1226], ["C", 0.0, 0.3333, 0.1226], ["Si", 0.1667, 0.6667, 0.1635], ["Si", 0.3333, 0.0, 0.1635], ["Si", 0.1667, 0.1667, 0.1635], ["Si", 0.3333, 0.5, 0.1635], ["Si", 0.5, 0.8333, 0.1635], ["Si", 0.5, 0.3333, 0.1635], ["Si", 0.6667, 0.6667, 0.1635], ["Si", 0.8333, 0.0, 0.1635], ["Si", 0.6667, 0.1667, 0.1635], ["Si", 0.8333, 0.5, 0.1635], ["Si", 0.0, 0.8333, 0.1635], ["Si", 0.0, 0.3333, 0.1635], ["C", 1.0, 0.5, 0.177], ["C", 0.1667, 0.8333, 0.177], ["C", 0.0, 0.0, 0.177], ["C", 0.1667, 0.3333, 0.177], ["C", 0.3333, 0.6667, 0.177], ["C", 0.3333, 0.1667, 0.177], ["C", 0.5, 0.5, 0.177], ["C", 0.6667, 0.8333, 0.177], ["C", 0.5, 1.0, 0.177], ["C", 0.6667, 0.3333, 0.177], ["C", 0.8333, 0.6667, 0.177], ["C", 0.8333, 0.1667, 0.177], ["Si", 1.0, 0.5, 0.2179], ["Si", 0.1667, 0.8333, 0.2179], ["Si", 0.0, 0.0, 0.2179], ["Si", 0.1667, 0.3333, 0.2179], ["Si", 0.3333, 0.6667, 0.2179], ["Si", 0.3333, 0.1667, 0.2179], ["Si", 0.5, 0.5, 0.2179], ["Si", 0.6667, 0.8333, 0.2179], ["Si", 0.5, 1.0, 0.2179], ["Si", 0.6667, 0.3333, 0.2179], ["Si", 0.8333, 0.6667, 0.2179], ["Si", 0.8333, 0.1667, 0.2179], ["C", 0.1667, 0.6667, 0.2316], ["C", 0.3333, 0.0, 0.2316], ["C", 0.1667, 0.1667, 0.2316], ["C", 0.3333, 0.5, 0.2316], ["C", 0.5, 0.8333, 0.2316], ["C", 0.5, 0.3333, 0.2316], ["C", 0.6667, 0.6667, 0.2316], ["C", 0.8333, 0.0, 0.2316], ["C", 0.6667, 0.1667, 0.2316], ["C", 0.8333, 0.5, 0.2316], ["C", 0.0, 0.8333, 0.2316], ["C", 0.0, 0.3333, 0.2316], ["H", 0.1667, 0.6667, 0.2547], ["H", 0.3333, 0.0, 0.2547], ["H", 0.1667, 0.1667, 0.2547], ["H", 0.3333, 0.5, 0.2547], ["H", 0.5, 0.8333, 0.2547], ["H", 0.5, 0.3333, 0.2547], ["H", 0.6667, 0.6667, 0.2547], ["H", 0.8333, 0.0, 0.2547], ["H", 0.6667, 0.1667, 0.2547], ["H", 0.8333, 0.5, 0.2547], ["H", 0.0, 0.8333, 0.2547], ["H", 0.0, 0.3333, 0.2547], ["Zr", 0.1192, 0.5328, 0.7056], ["Zn", 0.5257, 0.5042, 0.7155], ["Zn", 0.1509, 0.7727, 0.7741], ["O", 0.3387, 0.1718, 0.9658], ["O", 0.0111, 0.0043, 0.9648], ["Zn", 0.4772, 0.7108, 0.6991], ["Zr", 0.7185, 0.894, 0.8171], ["O", 0.8282, 0.3222, 0.9123], ["Zn", 0.2328, 0.3278, 0.7601], ["O", 0.3266, 0.803, 0.792], ["O", 0.8915, 0.5197, 0.6876], ["O", 0.6508, 0.6972, 0.6854], ["O", 0.4854, 0.8858, 0.6848], ["O", 0.1065, 0.1529, 0.7357], ["Zr", 0.8121, 0.9682, 0.8795], ["O", 0.824, 0.6695, 0.9635], ["O", 0.8383, 0.0224, 0.6771], ["O", 0.6777, 0.8595, 0.6301], ["O", 0.8886, 0.2882, 0.7882], ["O", 0.0238, 0.6253, 0.7445], ["O", 0.5078, 0.0092, 0.9645], ["Zr", 0.0001, 0.8598, 0.9342], ["O", 0.2334, 0.48, 0.7803], ["O", 0.6291, 0.0136, 0.8007], ["O", 0.827, 0.1808, 0.6291], ["O", 0.6561, 0.9946, 0.9037], ["O", 0.3407, 0.1689, 0.6287], ["O", 0.4936, 0.5156, 0.9638], ["O", 0.8201, 0.8363, 0.9132], ["Zr", 0.8071, 0.8205, 0.6606], ["O", 0.8614, 0.8603, 0.8476], ["Zn", 0.3261, 0.8096, 0.6517], ["Zr", 0.6987, 0.1275, 0.7647], ["O", 0.3011, 0.5322, 0.6891], ["Zr", 0.3397, 0.9117, 0.718], ["O", 0.3041, 0.7107, 0.7326], ["Zn", 0.4881, 0.2311, 0.762], ["Zn", 0.0483, 0.9218, 0.8359], ["O", 0.1324, 0.5044, 0.9122], ["Zn", 0.4389, 0.9809, 0.8163], ["O", 0.8973, 0.0153, 0.7916], ["Zn", 0.9389, 0.1546, 0.717], ["O", 0.1562, 0.0083, 0.9112], ["O", 0.1651, 0.3366, 0.6271], ["Zn", 0.2924, 0.2077, 0.7096], ["O", 0.2942, 0.6732, 0.8562], ["Zn", 0.4955, 0.1676, 0.945], ["O", 0.5191, 0.6532, 0.737], ["O", 0.0985, 0.8916, 0.7986], ["O", 0.5313, 0.3655, 0.6905], ["Zn", 0.328, 0.5015, 0.9362], ["O", 0.4967, 0.0513, 0.7439], ["O", 0.1742, 0.8486, 0.629], ["Zn", 0.6419, 0.1635, 0.8924], ["Zn", 0.01, 0.6869, 0.6558], ["Zn", 0.6762, 0.3343, 0.7084], ["O", 0.9651, 0.1457, 0.9013], ["Zn", 0.5106, 0.3453, 0.6496], ["O", 0.005, 0.3556, 0.7303], ["Zn", 0.22, 0.1798, 0.9369], ["O", 0.6683, 0.3398, 0.9648], ["O", 0.9949, 0.8452, 0.6798], ["O", 0.6743, 0.3449, 0.6286], ["O", 0.6731, 0.522, 0.9145], ["O", 0.9906, 0.4961, 0.9631], ["Zn", 0.6648, 0.9959, 0.945], ["Zn", 0.1756, 0.4948, 0.871], ["Zn", 0.9837, 0.7534, 0.7196], ["O", 0.5903, 0.7434, 0.789], ["O", 0.839, 0.6855, 0.6302], ["Zn", 0.3156, 0.4937, 0.6494], ["O", 0.3132, 0.6562, 0.9642], ["Zr", 0.4427, 0.8175, 0.8794], ["O", 0.452, 0.9966, 0.8588], ["O", 0.8852, 0.826, 0.7447], ["O", 0.6646, 0.8315, 0.9645], ["Zr", 0.8541, 0.3732, 0.6569], ["O", 0.2113, 0.0911, 0.8543], ["O", 0.4028, 0.3281, 0.7424], ["O", 0.1266, 0.3337, 0.8481], ["O", 0.3145, 0.8441, 0.91], ["O", 0.1669, 0.1928, 0.7953], ["O", 0.4834, 0.4918, 0.6294], ["Zr", 0.1839, 0.0235, 0.6585], ["O", 0.0183, 0.3628, 0.6741], ["Zr", 0.1834, 0.6913, 0.9351], ["O", 0.8411, 0.1682, 0.9631], ["Zr", 0.0465, 0.9907, 0.7662], ["O", 0.1491, 0.8263, 0.9645], ["Zn", 0.0209, 0.1972, 0.6546], ["O", 0.3285, 0.0505, 0.6887], ["O", 0.4753, 0.6713, 0.9115], ["Zn", 0.3064, 0.1706, 0.818], ["Zr", 0.6346, 0.6677, 0.9325], ["O", 0.1529, 0.3331, 0.9643], ["O", 0.7575, 0.0219, 0.7386], ["O", 0.6184, 0.8436, 0.8561], ["O", 0.1709, 0.1819, 0.6765], ["Zn", 0.3223, 0.0375, 0.8847], ["Zn", 0.9238, 0.4348, 0.7593], ["O", 0.4564, 0.1626, 0.8004], ["Zr", 0.8111, 0.4808, 0.9329], ["O", 0.695, 0.2015, 0.6805], ["Zn", 0.159, 0.2145, 0.8768], ["O", 0.2307, 0.3262, 0.9124], ["O", 0.0045, 0.0037, 0.6295], ["Zr", 0.0044, 0.2278, 0.8134], ["O", 0.854, 0.1025, 0.843], ["O", 0.1793, 0.9197, 0.7407], ["O", 0.1806, 0.7348, 0.6835], ["O", 0.3337, 0.6657, 0.6281], ["O", 0.9962, 0.5241, 0.6274], ["O", 0.5008, 0.9939, 0.6289], ["Zn", 0.7041, 0.8167, 0.7479], ["O", 0.9917, 0.6729, 0.9188], ["Zr", 0.3847, 0.6738, 0.7716], ["Zr", 0.0001, 0.2988, 0.9297], ["Zr", 0.657, 0.0225, 0.6601], ["O", 0.7068, 0.3225, 0.7488], ["O", 0.4894, 0.1881, 0.9053]]}, "structure_after_r2scan": {"lattice_angstrom": [[9.228, 5.328, 0.0], [-9.228, 5.328, 0.0], [0.0, 0.0, 46.214]], "sites_fractional": [["Si", 0.0013, 0.5054, 0.5926], ["Si", 0.1699, 0.8354, 0.593], ["Si", 0.0029, 0.0014, 0.5932], ["Si", 0.1677, 0.3336, 0.5924], ["Si", 0.3353, 0.6655, 0.5927], ["Si", 0.3361, 0.1679, 0.5929], ["Si", 0.4998, 0.4994, 0.5936], ["Si", 0.669, 0.8366, 0.5938], ["Si", 0.5018, 0.9999, 0.5932], ["Si", 0.6698, 0.3357, 0.5929], ["Si", 0.8344, 0.6684, 0.5934], ["Si", 0.835, 0.1709, 0.5932], ["C", 0.1696, 0.6692, 0.5796], ["C", 0.3359, 0.0012, 0.5797], ["C", 0.1686, 0.1669, 0.5793], ["C", 0.3347, 0.4999, 0.5792], ["C", 0.502, 0.8339, 0.5797], ["C", 0.5024, 0.3345, 0.5797], ["C", 0.667, 0.6683, 0.5805], ["C", 0.836, 0.0032, 0.5802], ["C", 0.6676, 0.1676, 0.5798], ["C", 0.8339, 0.5024, 0.5791], ["C", 0.0022, 0.8343, 0.5797], ["C", 0.001, 0.3365, 0.5798], ["Si", 0.1671, 0.6671, 0.5386], ["Si", 0.3337, 0.0, 0.5387], ["Si", 0.1669, 0.1664, 0.5386], ["Si", 0.3337, 0.5, 0.5385], ["Si", 0.5005, 0.8333, 0.5387], ["Si", 0.5004, 0.3335, 0.5387], ["Si", 0.6664, 0.6669, 0.5391], ["Si", 0.8338, 0.0006, 0.5389], ["Si", 0.6666, 0.1666, 0.5387], ["Si", 0.8331, 0.5005, 0.5385], ["Si", 0.0004, 0.8334, 0.5388], ["Si", 0.9998, 0.3338, 0.5387], ["C", 0.1667, 0.5, 0.525], ["C", 0.3333, 0.8333, 0.525], ["C", 0.1667, 1.0, 0.525], ["C", 0.3333, 0.3333, 0.525], ["C", 0.5, 0.6667, 0.525], ["C", 0.5, 0.1667, 0.525], ["C", 0.6667, 0.5, 0.525], ["C", 0.8333, 0.8333, 0.525], ["C", 0.6667, 1.0, 0.525], ["C", 0.8333, 0.3333, 0.525], ["C", 0.0, 0.6667, 0.525], ["C", 0.0, 0.1667, 0.525], ["Si", 0.1667, 0.5, 0.484], ["Si", 0.3333, 0.8333, 0.484], ["Si", 0.1667, 1.0, 0.484], ["Si", 0.3333, 0.3333, 0.484], ["Si", 0.5, 0.6667, 0.484], ["Si", 0.5, 0.1667, 0.484], ["Si", 0.6667, 0.5, 0.484], ["Si", 0.8333, 0.8333, 0.484], ["Si", 0.6667, 1.0, 0.484], ["Si", 0.8333, 0.3333, 0.484], ["Si", 0.0, 0.6667, 0.484], ["Si", 0.0, 0.1667, 0.484], ["C", 0.1667, 0.6667, 0.4704], ["C", 0.3333, 0.0, 0.4704], ["C", 0.1667, 0.1667, 0.4704], ["C", 0.3333, 0.5, 0.4704], ["C", 0.5, 0.8333, 0.4704], ["C", 0.5, 0.3333, 0.4704], ["C", 0.6667, 0.6667, 0.4704], ["C", 0.8333, 0.0, 0.4704], ["C", 0.6667, 0.1667, 0.4704], ["C", 0.8333, 0.5, 0.4704], ["C", 0.0, 0.8333, 0.4704], ["C", 0.0, 0.3333, 0.4704], ["Si", 0.1667, 0.6667, 0.4295], ["Si", 0.3333, 0.0, 0.4295], ["Si", 0.1667, 0.1667, 0.4295], ["Si", 0.3333, 0.5, 0.4295], ["Si", 0.5, 0.8333, 0.4295], ["Si", 0.5, 0.3333, 0.4295], ["Si", 0.6667, 0.6667, 0.4295], ["Si", 0.8333, 0.0, 0.4295], ["Si", 0.6667, 0.1667, 0.4295], ["Si", 0.8333, 0.5, 0.4295], ["Si", 0.0, 0.8333, 0.4295], ["Si", 0.0, 0.3333, 0.4295], ["C", 1.0, 0.5, 0.416], ["C", 0.1667, 0.8333, 0.416], ["C", 0.0, 0.0, 0.416], ["C", 0.1667, 0.3333, 0.416], ["C", 0.3333, 0.6667, 0.416], ["C", 0.3333, 0.1667, 0.416], ["C", 0.5, 0.5, 0.416], ["C", 0.6667, 0.8333, 0.416], ["C", 0.5, 1.0, 0.416], ["C", 0.6667, 0.3333, 0.416], ["C", 0.8333, 0.6667, 0.416], ["C", 0.8333, 0.1667, 0.416], ["Si", 1.0, 0.5, 0.3751], ["Si", 0.1667, 0.8333, 0.3751], ["Si", 0.0, 0.0, 0.3751], ["Si", 0.1667, 0.3333, 0.3751], ["Si", 0.3333, 0.6667, 0.3751], ["Si", 0.3333, 0.1667, 0.3751], ["Si", 0.5, 0.5, 0.3751], ["Si", 0.6667, 0.8333, 0.3751], ["Si", 0.5, 1.0, 0.3751], ["Si", 0.6667, 0.3333, 0.3751], ["Si", 0.8333, 0.6667, 0.3751], ["Si", 0.8333, 0.1667, 0.3751], ["C", 0.1667, 0.6667, 0.3614], ["C", 0.3333, 0.0, 0.3614], ["C", 0.1667, 0.1667, 0.3614], ["C", 0.3333, 0.5, 0.3614], ["C", 0.5, 0.8333, 0.3614], ["C", 0.5, 0.3333, 0.3614], ["C", 0.6667, 0.6667, 0.3614], ["C", 0.8333, 0.0, 0.3614], ["C", 0.6667, 0.1667, 0.3614], ["C", 0.8333, 0.5, 0.3614], ["C", 0.0, 0.8333, 0.3614], ["C", 0.0, 0.3333, 0.3614], ["H", 0.1667, 0.6667, 0.3383], ["H", 0.3333, 0.0, 0.3383], ["H", 0.1667, 0.1667, 0.3383], ["H", 0.3333, 0.5, 0.3383], ["H", 0.5, 0.8333, 0.3383], ["H", 0.5, 0.3333, 0.3383], ["H", 0.6667, 0.6667, 0.3383], ["H", 0.8333, 0.0, 0.3383], ["H", 0.6667, 0.1667, 0.3383], ["H", 0.8333, 0.5, 0.3383], ["H", 0.0, 0.8333, 0.3383], ["H", 0.0, 0.3333, 0.3383], ["Si", 0.9963, 0.4972, 0.9995], ["Si", 0.163, 0.8308, 1.0], ["Si", 0.9999, 0.9991, 0.0001], ["Si", 0.1625, 0.3302, 1.0], ["Si", 0.3289, 0.6627, 0.9999], ["Si", 0.3324, 0.1659, 0.0008], ["Si", 0.4958, 0.498, 0.9999], ["Si", 0.6645, 0.8295, 0.0002], ["Si", 0.4989, 0.9983, 0.9997], ["Si", 0.6649, 0.3317, 0.0003], ["Si", 0.8295, 0.6645, 0.9998], ["Si", 0.8326, 0.1646, 0.9991], ["C", 0.1634, 0.6645, 0.0133], ["C", 0.3314, 0.9976, 0.0132], ["C", 0.1654, 0.1659, 0.0136], ["C", 0.3295, 0.4969, 0.0134], ["C", 0.4974, 0.8306, 0.013], ["C", 0.499, 0.3329, 0.0136], ["C", 0.6639, 0.6638, 0.0136], ["C", 0.8318, 0.9982, 0.013], ["C", 0.6662, 0.1652, 0.0132], ["C", 0.8315, 0.4991, 0.0132], ["C", 0.997, 0.8311, 0.0134], ["C", 0.9973, 0.3316, 0.0131], ["Si", 0.1659, 0.6661, 0.0543], ["Si", 0.333, 0.9993, 0.0543], ["Si", 0.1664, 0.1667, 0.0545], ["Si", 0.3325, 0.4992, 0.0544], ["Si", 0.4994, 0.8328, 0.0542], ["Si", 0.5, 0.3335, 0.0544], ["Si", 0.6662, 0.666, 0.0544], ["Si", 0.833, 0.9998, 0.0542], ["Si", 0.6668, 0.1664, 0.0542], ["Si", 0.8331, 0.5, 0.0543], ["Si", 0.9992, 0.8327, 0.0544], ["Si", 0.9993, 0.333, 0.0542], ["C", 0.1667, 0.5, 0.068], ["C", 0.3333, 0.8333, 0.068], ["C", 0.1667, 1.0, 0.068], ["C", 0.3333, 0.3333, 0.068], ["C", 0.5, 0.6667, 0.068], ["C", 0.5, 0.1667, 0.068], ["C", 0.6667, 0.5, 0.068], ["C", 0.8333, 0.8333, 0.068], ["C", 0.6667, 1.0, 0.068], ["C", 0.8333, 0.3333, 0.068], ["C", 0.0, 0.6667, 0.068], ["C", 0.0, 0.1667, 0.068], ["Si", 0.1667, 0.5, 0.109], ["Si", 0.3333, 0.8333, 0.109], ["Si", 0.1667, 1.0, 0.109], ["Si", 0.3333, 0.3333, 0.109], ["Si", 0.5, 0.6667, 0.109], ["Si", 0.5, 0.1667, 0.109], ["Si", 0.6667, 0.5, 0.109], ["Si", 0.8333, 0.8333, 0.109], ["Si", 0.6667, 1.0, 0.109], ["Si", 0.8333, 0.3333, 0.109], ["Si", 0.0, 0.6667, 0.109], ["Si", 0.0, 0.1667, 0.109], ["C", 0.1667, 0.6667, 0.1226], ["C", 0.3333, 0.0, 0.1226], ["C", 0.1667, 0.1667, 0.1226], ["C", 0.3333, 0.5, 0.1226], ["C", 0.5, 0.8333, 0.1226], ["C", 0.5, 0.3333, 0.1226], ["C", 0.6667, 0.6667, 0.1226], ["C", 0.8333, 0.0, 0.1226], ["C", 0.6667, 0.1667, 0.1226], ["C", 0.8333, 0.5, 0.1226], ["C", 0.0, 0.8333, 0.1226], ["C", 0.0, 0.3333, 0.1226], ["Si", 0.1667, 0.6667, 0.1635], ["Si", 0.3333, 0.0, 0.1635], ["Si", 0.1667, 0.1667, 0.1635], ["Si", 0.3333, 0.5, 0.1635], ["Si", 0.5, 0.8333, 0.1635], ["Si", 0.5, 0.3333, 0.1635], ["Si", 0.6667, 0.6667, 0.1635], ["Si", 0.8333, 0.0, 0.1635], ["Si", 0.6667, 0.1667, 0.1635], ["Si", 0.8333, 0.5, 0.1635], ["Si", 0.0, 0.8333, 0.1635], ["Si", 0.0, 0.3333, 0.1635], ["C", 1.0, 0.5, 0.177], ["C", 0.1667, 0.8333, 0.177], ["C", 0.0, 0.0, 0.177], ["C", 0.1667, 0.3333, 0.177], ["C", 0.3333, 0.6667, 0.177], ["C", 0.3333, 0.1667, 0.177], ["C", 0.5, 0.5, 0.177], ["C", 0.6667, 0.8333, 0.177], ["C", 0.5, 1.0, 0.177], ["C", 0.6667, 0.3333, 0.177], ["C", 0.8333, 0.6667, 0.177], ["C", 0.8333, 0.1667, 0.177], ["Si", 1.0, 0.5, 0.2179], ["Si", 0.1667, 0.8333, 0.2179], ["Si", 0.0, 0.0, 0.2179], ["Si", 0.1667, 0.3333, 0.2179], ["Si", 0.3333, 0.6667, 0.2179], ["Si", 0.3333, 0.1667, 0.2179], ["Si", 0.5, 0.5, 0.2179], ["Si", 0.6667, 0.8333, 0.2179], ["Si", 0.5, 1.0, 0.2179], ["Si", 0.6667, 0.3333, 0.2179], ["Si", 0.8333, 0.6667, 0.2179], ["Si", 0.8333, 0.1667, 0.2179], ["C", 0.1667, 0.6667, 0.2316], ["C", 0.3333, 0.0, 0.2316], ["C", 0.1667, 0.1667, 0.2316], ["C", 0.3333, 0.5, 0.2316], ["C", 0.5, 0.8333, 0.2316], ["C", 0.5, 0.3333, 0.2316], ["C", 0.6667, 0.6667, 0.2316], ["C", 0.8333, 0.0, 0.2316], ["C", 0.6667, 0.1667, 0.2316], ["C", 0.8333, 0.5, 0.2316], ["C", 0.0, 0.8333, 0.2316], ["C", 0.0, 0.3333, 0.2316], ["H", 0.1667, 0.6667, 0.2547], ["H", 0.3333, 0.0, 0.2547], ["H", 0.1667, 0.1667, 0.2547], ["H", 0.3333, 0.5, 0.2547], ["H", 0.5, 0.8333, 0.2547], ["H", 0.5, 0.3333, 0.2547], ["H", 0.6667, 0.6667, 0.2547], ["H", 0.8333, 0.0, 0.2547], ["H", 0.6667, 0.1667, 0.2547], ["H", 0.8333, 0.5, 0.2547], ["H", 0.0, 0.8333, 0.2547], ["H", 0.0, 0.3333, 0.2547], ["Zr", 0.1493, 0.5076, 0.7064], ["Zn", 0.5254, 0.4752, 0.7131], ["Zn", 0.1581, 0.725, 0.7742], ["O", 0.3388, 0.1693, 0.9655], ["O", 0.0123, 0.0009, 0.9647], ["Zn", 0.4991, 0.7009, 0.6989], ["Zr", 0.7207, 0.8518, 0.8177], ["O", 0.8264, 0.3128, 0.9127], ["Zn", 0.2393, 0.2816, 0.7608], ["O", 0.3346, 0.7575, 0.7917], ["O", 0.8804, 0.5299, 0.6863], ["O", 0.6628, 0.6782, 0.6849], ["O", 0.4955, 0.869, 0.6833], ["O", 0.1145, 0.1026, 0.7369], ["Zr", 0.8074, 0.9458, 0.8795], ["O", 0.8236, 0.6631, 0.9636], ["O", 0.8455, 0.012, 0.6766], ["O", 0.681, 0.8522, 0.6298], ["O", 0.9011, 0.2369, 0.786], ["O", 0.0399, 0.5787, 0.7438], ["O", 0.5065, 0.0042, 0.9642], ["Zr", 0.001, 0.8522, 0.9347], ["O", 0.2462, 0.443, 0.7783], ["O", 0.6305, 0.9656, 0.7977], ["O", 0.8314, 0.1784, 0.6294], ["O", 0.6505, 0.9728, 0.9034], ["O", 0.3398, 0.165, 0.6287], ["O", 0.4914, 0.5065, 0.9644], ["O", 0.8187, 0.8215, 0.9141], ["Zr", 0.8146, 0.8068, 0.6594], ["O", 0.861, 0.8281, 0.8503], ["Zn", 0.3354, 0.8076, 0.6512], ["Zr", 0.706, 0.088, 0.7628], ["O", 0.327, 0.5073, 0.6897], ["Zr", 0.3378, 0.8797, 0.7168], ["O", 0.3267, 0.6895, 0.7324], ["Zn", 0.5055, 0.2121, 0.7646], ["Zn", 0.0382, 0.8653, 0.8362], ["O", 0.1316, 0.489, 0.9149], ["Zn", 0.4428, 0.937, 0.8142], ["O", 0.9067, 0.9617, 0.7938], ["Zn", 0.9584, 0.1134, 0.7153], ["O", 0.1514, 0.0089, 0.9114], ["O", 0.1686, 0.3316, 0.6274], ["Zn", 0.2964, 0.1778, 0.7099], ["O", 0.2922, 0.6163, 0.8592], ["Zn", 0.4906, 0.1618, 0.9443], ["O", 0.5341, 0.6267, 0.7362], ["O", 0.1014, 0.8383, 0.8001], ["O", 0.5225, 0.3273, 0.6901], ["Zn", 0.3224, 0.4878, 0.9375], ["O", 0.5154, 0.0363, 0.7381], ["O", 0.1795, 0.8428, 0.6292], ["Zn", 0.6499, 0.1505, 0.8953], ["Zn", 0.0278, 0.6821, 0.6568], ["Zn", 0.6193, 0.2424, 0.712], ["O", 0.9562, 0.1278, 0.9018], ["Zn", 0.5122, 0.3371, 0.649], ["O", 0.0349, 0.318, 0.728], ["Zn", 0.2058, 0.1736, 0.9395], ["O", 0.6663, 0.3331, 0.9646], ["O", 0.0041, 0.8394, 0.6767], ["O", 0.6767, 0.3397, 0.6287], ["O", 0.6694, 0.5078, 0.9154], ["O", 0.9892, 0.4929, 0.9636], ["Zn", 0.6594, 0.9836, 0.9451], ["Zn", 0.2077, 0.4358, 0.8754], ["Zn", 0.9329, 0.6523, 0.7202], ["O", 0.6016, 0.6961, 0.7899], ["O", 0.837, 0.6774, 0.6288], ["Zn", 0.3245, 0.4893, 0.6485], ["O", 0.3129, 0.6508, 0.9645], ["Zr", 0.4355, 0.783, 0.8782], ["O", 0.4366, 0.9471, 0.8557], ["O", 0.8927, 0.7686, 0.7453], ["O", 0.6637, 0.8235, 0.9646], ["Zr", 0.8488, 0.3741, 0.6585], ["O", 0.2055, 0.0345, 0.8546], ["O", 0.4143, 0.2961, 0.7428], ["O", 0.1358, 0.277, 0.8486], ["O", 0.3071, 0.8242, 0.9079], ["O", 0.1753, 0.1452, 0.795], ["O", 0.4901, 0.4873, 0.6291], ["Zr", 0.181, 0.0183, 0.6579], ["O", 0.0238, 0.3721, 0.6732], ["Zr", 0.1809, 0.6786, 0.9352], ["O", 0.8379, 0.161, 0.9631], ["Zr", 0.0564, 0.9396, 0.7665], ["O", 0.1503, 0.821, 0.9642], ["Zn", 0.0226, 0.1992, 0.6549], ["O", 0.3191, 0.0197, 0.6885], ["O", 0.4713, 0.6528, 0.9128], ["Zn", 0.305, 0.1105, 0.8191], ["Zr", 0.6334, 0.6554, 0.9336], ["O", 0.1534, 0.3226, 0.9639], ["O", 0.7747, 0.9836, 0.739], ["O", 0.6164, 0.8115, 0.8566], ["O", 0.1619, 0.1681, 0.6789], ["Zn", 0.3236, 1.0, 0.8842], ["Zn", 0.9418, 0.3845, 0.7572], ["O", 0.4633, 0.122, 0.8004], ["Zr", 0.8123, 0.4746, 0.9336], ["O", 0.7028, 0.1892, 0.6805], ["Zn", 0.1545, 0.1554, 0.8793], ["O", 0.2302, 0.3157, 0.91], ["O", 0.0077, 0.0001, 0.629], ["Zr", 0.0133, 0.1795, 0.8135], ["O", 0.8503, 0.0666, 0.8418], ["O", 0.1989, 0.8856, 0.7447], ["O", 0.1918, 0.7065, 0.6844], ["O", 0.3368, 0.6593, 0.6281], ["O", 0.9927, 0.5166, 0.6278], ["O", 0.5056, 0.9904, 0.6289], ["Zn", 0.7206, 0.7787, 0.7485], ["O", 0.9914, 0.6657, 0.919], ["Zr", 0.4005, 0.636, 0.7711], ["Zr", 0.993, 0.2838, 0.9296], ["Zr", 0.6658, 0.0118, 0.6587], ["O", 0.7198, 0.2893, 0.7495], ["O", 0.4857, 0.1609, 0.9039]]}, "definitions": "The barrier for holes is the channel's valence edge less the insulator's, and that for electrons is the insulator's conduction edge less the channel's. By our own rule, the glass's valence edge passes over one filled level for every 20 anions, which in oxides usually puts it 0.2 to 0.7 eV under the highest, and with nitrogen can put it further. Its conduction edge passes over up to as many empty levels that are spread over fewer than ten atoms.", "run_times": ["r²SCAN and HSE06 on the channel's crystal (8 atoms): 8 s on 16 vCPUs (Intel Xeon).", "melt, quench and vibrations of the glass with PET-MAD, 6 runs (120 atoms): 1,782 to 2,508 s each on 4 vCPUs (AMD EPYC).", "r²SCAN relaxation of the glass in the DFT code, 6 runs (120 atoms): 256 to 1,045 s each on 16 vCPUs (Intel Xeon).", "levels of the glass in the DFT code, once with HSE06 and twice with dielectric-dependent PBE0, 6 runs (120 atoms): 547 to 1,359 s each on 16 vCPUs (Intel Xeon).", "melt and quench of the insulator on the channel with PET-MAD, 10 runs (288 atoms): 636 to 2,735 s each on 16 vCPUs (AMD EPYC, Intel Xeon).", "r²SCAN relaxation of the stack in the DFT code, 10 runs (384 atoms): 266 to 591 s each on 16 vCPUs (Intel Xeon)."]}